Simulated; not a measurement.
{"formula": "Zn4MnO5", "space_group": "P3m1", "property": "a calculation that gave no result", "of": {"calculation": "an absorption spectrum", "settings": {"gap": "HSE06", "wavelength": 589, "thickness": 500}}, "method": {"name": "an absorption spectrum, for the crystal as relaxed in r²SCAN+U (U = 1.7 eV on Mn)", "program": "dft"}, "notes": ["The remaining notes are on the crystal's structure and ground state.", "A non-collinear magnetic order, of which none was calculated, may be lower.", "In our tests on oxides of divalent Mn or Ni, the gap in r²SCAN with a U was mostly too narrow, by up to 1.8 eV.", "r²SCAN+U can choose the wrong magnetic order, or give one to a crystal that really has none."], "caution": "The crystal's structure or ground state is in some doubt; see the notes after the results.", "structure": {"cell": {"a": 3.252, "c": 26.411}, "sites": [["Zn", "1a", 0, 0, 0], ["Zn", "1a", 0, 0, 0.1965], ["Zn", "1a", 0, 0, 0.3929], ["Zn", "1a", 0, 0, 0.5893], ["Zn", "1a", 0, 0, 0.7946], ["Zn", "1b", "1/3", "2/3", 0.0982], ["Zn", "1b", "1/3", "2/3", 0.2947], ["Zn", "1b", "1/3", "2/3", 0.4912], ["Mn", "1b", "1/3", "2/3", 0.6917], ["Mn", "1b", "1/3", "2/3", 0.897], ["O", "1a", 0, 0, 0.1216], ["O", "1a", 0, 0, 0.3181], ["O", "1a", 0, 0, 0.5145], ["O", "1a", 0, 0, 0.7201], ["O", "1a", 0, 0, 0.9254], ["O", "1b", "1/3", "2/3", 0.0234], ["O", "1b", "1/3", "2/3", 0.2199], ["O", "1b", "1/3", "2/3", 0.4163], ["O", "1b", "1/3", "2/3", 0.6131], ["O", "1b", "1/3", "2/3", 0.8184]], "relaxed_in": "r²SCAN+U (U = 1.7 eV on Mn)", "starting_structure": "a calculated one from the Materials Project"}, "ground_state": {"method": "r²SCAN+U", "program": "dft", "energy_above_hull_meV_per_atom": 8, "magnetic_order": "antiferromagnetic"}, "notes_on_the_results": {"notes": ["It was stopped before it finished.", "The remaining notes are on the crystal's structure and ground state.", "In its magnetic order, a distortion shifts atoms by up to 0.05 Å, which is averaged out in the structure that is given."]}, "run_times": {"this_calculation": ["HSE06 single point with band energies (80 atoms, 9 k-points, bands at 1 k-point, spin-polarised): 3.5 min on 32 vCPUs (AMD EPYC).", "r²SCAN+U single point with independent-particle optics, unfinished (80 atoms, 72 k-points, 257 empty bands, spin-polarised): 5.0 h on 32 vCPUs (AMD EPYC).", "Together these used 162 vCPU-hours."]}}